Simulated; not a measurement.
{"formula": "TiV15O24", "space_group": "P1", "property": "electric field gradients and quadrupole couplings", "method": {"name": "r²SCAN+U (U = 1.4 eV on Ti and 1 eV on V)", "program": "dft", "known_error": "In our tests on 74 crystals, none a known magnet or with a U, 83 quadrupole couplings lay typically 10% from the measured ones, but small ones can be far off, and in four salts with nearly degenerate d orbitals Fe's Mössbauer splittings were mostly 1.6 to 3 times too large."}, "notes": ["The gradients are for atoms at rest. Vzz is the tensor's principal value of largest size. A coupling is the size of eQVzz/h, for the isotope's tabulated quadrupole moment Q (Stone, IAEA, INDC(NDS)-0833, 2021). A site's number counts its element's sites in the structure's order.", "The gradients are those of the magnetic state, whose order, uneven filling of the orbitals or slight distortion can give a site a gradient or an asymmetry that the structure's symmetry forbids. Where it makes a site's atoms differ, the largest is given. An NQR line leaves out the hyperfine field of that order, which would split it.", "The remaining notes are on the crystal's structure and ground state.", "In our tests on oxides, the gap in r²SCAN with a U missed measured ones by 0.5 eV on average, and was about as often too wide as too narrow.", "r²SCAN+U can choose the wrong magnetic order, or give one to a crystal that really has none."], "caution": "Some of these results are doubtful; see the notes after them.", "values": {"sites": {"Ti": {"Vzz_1e21_V_per_m2": 1.53, "asymmetry": 0.6, "isotope": "49Ti", "quadrupole_coupling_size_MHz": 9.14, "highest_NQR_line_MHz": 1.88}, "V1": {"Vzz_1e21_V_per_m2": -6.9, "asymmetry": 0.77, "Vzz_axis": "at 72° to its shortest bond (to O)", "isotope": "51V", "quadrupole_coupling_size_MHz": 8.68, "highest_NQR_line_MHz": 1.74}, "V2": {"Vzz_1e21_V_per_m2": -6.34, "asymmetry": 0.99, "isotope": "51V", "quadrupole_coupling_size_MHz": 7.97, "highest_NQR_line_MHz": 1.53}, "V3": {"Vzz_1e21_V_per_m2": 4.28, "asymmetry": 0.22, "Vzz_axis": "at 60° to its shortest bond (to O)", "isotope": "51V", "quadrupole_coupling_size_MHz": 5.38, "highest_NQR_line_MHz": 1.15}, "V4": {"Vzz_1e21_V_per_m2": 7.06, "asymmetry": 0.65, "Vzz_axis": "at 57° to its shortest bond (to O)", "isotope": "51V", "quadrupole_coupling_size_MHz": 8.87, "highest_NQR_line_MHz": 1.82}, "V5": {"Vzz_1e21_V_per_m2": 4.17, "asymmetry": 0.35, "Vzz_axis": "at 58° to its shortest bond (to O)", "isotope": "51V", "quadrupole_coupling_size_MHz": 5.24, "highest_NQR_line_MHz": 1.11}, "V6": {"Vzz_1e21_V_per_m2": -6.71, "asymmetry": 0.78, "Vzz_axis": "at 80° to its shortest bond (to O)", "isotope": "51V", "quadrupole_coupling_size_MHz": 8.44, "highest_NQR_line_MHz": 1.69}, "V7": {"Vzz_1e21_V_per_m2": -7.1, "asymmetry": 0.28, "Vzz_axis": "towards a neighbouring O", "isotope": "51V", "quadrupole_coupling_size_MHz": 8.93, "highest_NQR_line_MHz": 1.9}, "V8": {"Vzz_1e21_V_per_m2": -6.17, "asymmetry": 0.96, "Vzz_axis": "at 83° to its shortest bond (to O)", "isotope": "51V", "quadrupole_coupling_size_MHz": 7.76, "highest_NQR_line_MHz": 1.5}, "V9": {"Vzz_1e21_V_per_m2": -7.74, "asymmetry": 0.32, "Vzz_axis": "towards a neighbouring O", "isotope": "51V", "quadrupole_coupling_size_MHz": 9.73, "highest_NQR_line_MHz": 2.06}, "V10": {"Vzz_1e21_V_per_m2": -6.7, "asymmetry": 0.53, "Vzz_axis": "at 71° to its shortest bond (to O)", "isotope": "51V", "quadrupole_coupling_size_MHz": 8.43, "highest_NQR_line_MHz": 1.75}, "V11": {"Vzz_1e21_V_per_m2": -6.4, "asymmetry": 0.79, "Vzz_axis": "at 65° to its shortest bond (to O)", "isotope": "51V", "quadrupole_coupling_size_MHz": 8.04, "highest_NQR_line_MHz": 1.61}, "V12": {"Vzz_1e21_V_per_m2": 6.84, "asymmetry": 0.96, "Vzz_axis": "at 65° to its shortest bond (to O)", "isotope": "51V", "quadrupole_coupling_size_MHz": 8.6, "highest_NQR_line_MHz": 1.66}, "V13": {"Vzz_1e21_V_per_m2": -6.08, "asymmetry": 0.19, "Vzz_axis": "towards a neighbouring O", "isotope": "51V", "quadrupole_coupling_size_MHz": 7.64, "highest_NQR_line_MHz": 1.63}, "V14": {"Vzz_1e21_V_per_m2": -6.75, "asymmetry": 0.51, "Vzz_axis": "at 86° to its shortest bond (to O)", "isotope": "51V", "quadrupole_coupling_size_MHz": 8.48, "highest_NQR_line_MHz": 1.77}, "V15": {"Vzz_1e21_V_per_m2": -7.73, "asymmetry": 0.32, "Vzz_axis": "towards a neighbouring O", "isotope": "51V", "quadrupole_coupling_size_MHz": 9.72, "highest_NQR_line_MHz": 2.06}, "O1": {"Vzz_1e21_V_per_m2": -2.77, "asymmetry": 0.56, "isotope": "17O", "quadrupole_coupling_size_MHz": 1.72, "highest_NQR_line_MHz": 0.488}, "O2": {"Vzz_1e21_V_per_m2": -3.67, "asymmetry": 0.36, "isotope": "17O", "quadrupole_coupling_size_MHz": 2.27, "highest_NQR_line_MHz": 0.664}, "O3": {"Vzz_1e21_V_per_m2": -3.29, "asymmetry": 0.09, "isotope": "17O", "quadrupole_coupling_size_MHz": 2.04, "highest_NQR_line_MHz": 0.611}, "O4": {"Vzz_1e21_V_per_m2": -3.96, "asymmetry": 0.22, "isotope": "17O", "quadrupole_coupling_size_MHz": 2.45, "highest_NQR_line_MHz": 0.728}, "O5": {"Vzz_1e21_V_per_m2": -2.63, "asymmetry": 0.83, "isotope": "17O", "quadrupole_coupling_size_MHz": 1.63, "highest_NQR_line_MHz": 0.443}, "O6": {"Vzz_1e21_V_per_m2": -3.82, "asymmetry": 0.43, "isotope": "17O", "quadrupole_coupling_size_MHz": 2.36, "highest_NQR_line_MHz": 0.686}, "O7": {"Vzz_1e21_V_per_m2": -3.8, "asymmetry": 0.34, "isotope": "17O", "quadrupole_coupling_size_MHz": 2.35, "highest_NQR_line_MHz": 0.69}, "O8": {"Vzz_1e21_V_per_m2": -2.64, "asymmetry": 0.36, "isotope": "17O", "quadrupole_coupling_size_MHz": 1.63, "highest_NQR_line_MHz": 0.479}, "O9": {"Vzz_1e21_V_per_m2": -4.09, "asymmetry": 0.21, "isotope": "17O", "quadrupole_coupling_size_MHz": 2.53, "highest_NQR_line_MHz": 0.752}, "O10": {"Vzz_1e21_V_per_m2": -3.47, "asymmetry": 0.31, "isotope": "17O", "quadrupole_coupling_size_MHz": 2.15, "highest_NQR_line_MHz": 0.633}, "O11": {"Vzz_1e21_V_per_m2": -3.03, "asymmetry": 0.71, "isotope": "17O", "quadrupole_coupling_size_MHz": 1.88, "highest_NQR_line_MHz": 0.521}, "O12": {"Vzz_1e21_V_per_m2": -3.37, "asymmetry": 0.22, "isotope": "17O", "quadrupole_coupling_size_MHz": 2.08, "highest_NQR_line_MHz": 0.619}, "O13": {"Vzz_1e21_V_per_m2": -3.73, "asymmetry": 0.18, "isotope": "17O", "quadrupole_coupling_size_MHz": 2.31, "highest_NQR_line_MHz": 0.689}, "O14": {"Vzz_1e21_V_per_m2": -2.89, "asymmetry": 0.49, "isotope": "17O", "quadrupole_coupling_size_MHz": 1.79, "highest_NQR_line_MHz": 0.515}, "O15": {"Vzz_1e21_V_per_m2": -3.9, "asymmetry": 0.22, "isotope": "17O", "quadrupole_coupling_size_MHz": 2.41, "highest_NQR_line_MHz": 0.717}, "O16": {"Vzz_1e21_V_per_m2": -3.77, "asymmetry": 0.44, "isotope": "17O", "quadrupole_coupling_size_MHz": 2.33, "highest_NQR_line_MHz": 0.676}, "O17": {"Vzz_1e21_V_per_m2": -3.23, "asymmetry": 0.21, "isotope": "17O", "quadrupole_coupling_size_MHz": 2.0, "highest_NQR_line_MHz": 0.595}, "O18": {"Vzz_1e21_V_per_m2": -3.19, "asymmetry": 0.55, "isotope": "17O", "quadrupole_coupling_size_MHz": 1.97, "highest_NQR_line_MHz": 0.562}, "O19": {"Vzz_1e21_V_per_m2": -3.94, "asymmetry": 0.08, "isotope": "17O", "quadrupole_coupling_size_MHz": 2.44, "highest_NQR_line_MHz": 0.73}, "O20": {"Vzz_1e21_V_per_m2": -3.28, "asymmetry": 0.54, "isotope": "17O", "quadrupole_coupling_size_MHz": 2.03, "highest_NQR_line_MHz": 0.579}, "O21": {"Vzz_1e21_V_per_m2": -3.29, "asymmetry": 0.29, "isotope": "17O", "quadrupole_coupling_size_MHz": 2.04, "highest_NQR_line_MHz": 0.601}, "O22": {"Vzz_1e21_V_per_m2": -3.46, "asymmetry": 0.46, "isotope": "17O", "quadrupole_coupling_size_MHz": 2.14, "highest_NQR_line_MHz": 0.618}, "O23": {"Vzz_1e21_V_per_m2": -3.85, "asymmetry": 0.29, "isotope": "17O", "quadrupole_coupling_size_MHz": 2.38, "highest_NQR_line_MHz": 0.704}, "O24": {"Vzz_1e21_V_per_m2": -3.16, "asymmetry": 0.51, "isotope": "17O", "quadrupole_coupling_size_MHz": 1.96, "highest_NQR_line_MHz": 0.562}}}, "structure": {"cell": {"a": 5.462, "b": 8.994, "c": 8.998, "alpha": 68, "beta": 84.25, "gamma": 84.41}, "sites": [["Ti", "1a", 0.0021, 0.0034, 0.0002], ["V", "1a", 0.0042, 0.5036, 0.504], ["V", "1a", 0.0092, 0.2542, 0.2535], ["V", "1a", 0.0162, 0.7558, 0.7542], ["V", "1a", 0.407, 0.1078, 0.1012], ["V", "1a", 0.4026, 0.8511, 0.8496], ["V", "1a", 0.404, 0.3541, 0.353], ["V", "1a", 0.4023, 0.5995, 0.6045], ["V", "1a", 0.5065, 0.2521, 0.7523], ["V", "1a", 0.507, 0.5069, 0.0026], ["V", "1a", 0.5068, 0.7543, 0.255], ["V", "1a", 0.512, 0.0033, 0.5035], ["V", "1a", 0.901, 0.6018, 0.1043], ["V", "1a", 0.9066, 0.0989, 0.6008], ["V", "1a", 0.9059, 0.3557, 0.853], ["V", "1a", 0.9066, 0.8521, 0.3556], ["O", "1a", 0.047, 0.8076, 0.9624], ["O", "1a", 0.0537, 0.2032, 0.0574], ["O", "1a", 0.0531, 0.3, 0.4545], ["O", "1a", 0.0583, 0.7037, 0.5556], ["O", "1a", 0.1964, 0.393, 0.7085], ["O", "1a", 0.207, 0.4614, 0.1461], ["O", "1a", 0.2092, 0.9605, 0.6453], ["O", "1a", 0.2081, 0.9, 0.2064], ["O", "1a", 0.3534, 0.0549, 0.9033], ["O", "1a", 0.3563, 0.5489, 0.4038], ["O", "1a", 0.3658, 0.6453, 0.8035], ["O", "1a", 0.3615, 0.1525, 0.3033], ["O", "1a", 0.5513, 0.3024, 0.954], ["O", "1a", 0.5573, 0.2082, 0.5556], ["O", "1a", 0.5588, 0.8022, 0.4526], ["O", "1a", 0.5551, 0.7071, 0.0583], ["O", "1a", 0.7065, 0.3978, 0.2076], ["O", "1a", 0.7025, 0.455, 0.6485], ["O", "1a", 0.7085, 0.9009, 0.7054], ["O", "1a", 0.7138, 0.9615, 0.1436], ["O", "1a", 0.859, 0.6497, 0.3062], ["O", "1a", 0.8597, 0.0501, 0.3983], ["O", "1a", 0.8559, 0.5502, 0.9027], ["O", "1a", 0.8635, 0.145, 0.812]], "relaxed_in": "r²SCAN+U (U = 1.4 eV on Ti and 1 eV on V)", "starting_structure": "a calculated one from the Materials Project"}, "ground_state": {"method": "r²SCAN+U", "program": "dft", "energy_above_hull_meV_per_atom": 5, "magnetic_order": "ferrimagnetic", "kind_of_order_is_decided_in_this_method": false}, "notes_on_the_results": {"notes": ["By Löwdin's projections, V15's d orbitals hold 3.30 electrons, and dxy + dx²−y² − (dxz + dyz)/2 − dz² is −0.59, with z along the axis of Vzz; V7's d orbitals hold 3.31 electrons, and dxy + dx²−y² − (dxz + dyz)/2 − dz² is −0.61, with z along the axis of Vzz; V9's d orbitals hold 3.30 electrons, and dxy + dx²−y² − (dxz + dyz)/2 − dz² is −0.60, with z along the axis of Vzz. These counts move charge from anions to cations, so they compare only between sites with like neighbours, and to about 0.03 electron. A positive imbalance makes Vzz more positive, but uneven p orbitals, which aren't counted, often outweigh it.", "Where the asymmetry is near 1, Vzz's sign and axis say little.", "The remaining notes are on the crystal's structure and ground state.", "The magnetic order is undecided, since the runs disagree on how the lowest states rank.", "Against the structure on which the magnetic orders were first compared, the lowest one's relaxation shifts atoms by up to 0.07 Å.", "The electrons with a U may settle in several states, and this is the lowest that a search found in this cell."]}, "run_times": {"this_property": ["r²SCAN+U single point with electric field gradients (40 atoms, 120 k-points, spin-polarised): 5.7 min on 16 vCPUs (AMD EPYC).", "r²SCAN+U single point (40 atoms, 120 k-points, spin-polarised): 5.9 min on 16 vCPUs (AMD EPYC).", "Together these used 3.1 vCPU-hours."]}}